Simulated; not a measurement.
{"formula": "KPb2AcCl8", "space_group": "Pmmm", "property": "refractive index and optical absorption", "method": {"name": "r²SCAN with spin–orbit coupling, by independent particles, with the shift that would give HSE06's gap without the coupling, and without excitons, local fields or phonons", "program": "dft", "known_error": "In our tests it missed 15 measured gaps of compounds of Tl, Pb or Bi by 0.4 eV on average, mostly too low, and eight refractive indices were 4% too high."}, "notes": ["Each transition is smeared by 0.1 eV, which limits how well an onset is placed.", "If this is a halide perovskite, its gap with the coupling is far too narrow: in our tests by 0.5 eV with germanium, and in static cubic cells by 1.1 to 2.1 with tin and 1.5 with lead.", "The remaining notes are on the crystal's structure and ground state.", "Without spin–orbit coupling, the gap in r²SCAN+rVV10 of a halide of Tl or Pb is typically about 10% too narrow.", "With spin–orbit coupling a gap in r²SCAN+rVV10 is usually too narrow, so it needn't be nearer the real one than the gap without."], "structure": {"cell": {"a": 4.986, "b": 7.069, "c": 9.932}, "sites": [["K", "1a", 0, 0, 0], ["Pb", "2t", 0.5, 0.5, 0.2297], ["Ac", "1c", 0, 0, 0.5], ["Cl", "2o", 0.5, 0.262, 0], ["Cl", "2p", 0.5, 0.2411, 0.5], ["Cl", "4u", 0, 0.2548, 0.2609]], "relaxed_in": "r²SCAN+rVV10", "starting_structure": "a calculated one from the Alexandria database"}, "values": {"refractive_index_at_long_wavelengths": 1.93, "electronic_permittivity": 3.72, "refractive_index_at_589_nm": 1.99, "refractive_index_at_589_nm_by_polarisation": {"along a": 1.98, "along b": 1.99, "along c": 1.99}, "birefringence_at_long_wavelengths": 0.006, "birefringence_at_589_nm": 0.006, "abbe_number": 22, "onset_of_direct_absorption_at_1_per_μm_eV": 4.4, "onset_above_band_gap_eV": 0.52, "onset_of_direct_absorption_at_10_per_μm_eV": 4.62, "direct_absorption_at_589_nm_per_μm": 0, "efficiency_of_an_ideal_solar_cell_0.5_μm_thick_by_direct_absorption_percent": 0.0}, "ground_state": {"method": "r²SCAN+rVV10", "program": "dft", "energy_above_hull_meV_per_atom": 47, "magnetic_order": "none"}, "notes_on_the_results": {"notes": ["Every transition is moved up by 0.54 eV, which without the coupling would make the least direct gap 4.36 eV, as in HSE06. The coupling narrows r²SCAN's least direct gap by 0.48 eV, to 3.33 eV, which the shift makes 3.88 eV. It narrows r²SCAN's band gap by 0.48 eV, and the same change turns the 4.36 eV in HSE06 into 3.88 eV.", "Direct absorption that is under 1 per μm, but can still matter in a thick piece, begins at the least direct gap of 3.88 eV.", "Some polarisation reaches 1 per μm at 4.36 eV, and at 4.48 eV all of them do, a spread of 0.12 eV. By axis, it is first reached at 4.36 eV along a, 4.48 eV along b and 4.40 eV along c.", "Up to 11 eV, the mean ε₂, smoothed by 0.1 eV, has peaks of 4.5 at 4.9 eV, 4.4 at 6.7 eV and 3.4 at 9.2 eV.", "Without the coupling, by the same functional and shift, absorption would reach 1 per μm at 4.93 eV, which is 0.57 eV above its band gap of 4.36 eV; the spread between polarisations would be 0.16 eV; the index at 589 nm would be 1.95; the Abbe number would be 26.7; a film's efficiency would be 0.0%.", "The remaining notes are on the crystal's structure and ground state.", "The crystal's relaxation began in space group P2/m with 12 atoms in the primitive cell, and ended within 0.03 Å of the higher symmetry of space group Pmmm."]}, "run_times": {"this_property": ["r²SCAN single point, 2 runs (12 atoms): 22 s (36 k-points) and 27 s (108 k-points) on 4 vCPUs (Intel Xeon).", "r²SCAN single point with band energies (12 atoms, 36 k-points, bands at 76 k-points): 14 s on 16 vCPUs (Intel Xeon).", "r²SCAN single point with band energies (12 atoms, 36 k-points, bands at 10 k-points): 23 s on 4 vCPUs (Intel Xeon).", "HSE06 single point with band energies (12 atoms, 16 k-points, bands at 5 k-points): 26 s on 16 vCPUs (Intel Xeon).", "r²SCAN+SOC single point with band energies (12 atoms, 36 k-points, with a search for the band edges over many further k-points): 6.3 min on 16 vCPUs (Intel Xeon).", "r²SCAN+SOC single point with independent-particle optics (12 atoms, 45 k-points, 1,215-point k-mesh for the optics, 148 empty bands): 34 min on 32 vCPUs (Intel Xeon).", "r²SCAN single point with independent-particle optics (12 atoms, 45 k-points, 1,215-point k-mesh for the optics, 74 empty bands): 6.4 min on 16 vCPUs (Intel Xeon).", "r²SCAN single point with independent-particle optics (12 atoms, 48 k-points, 74 empty bands, k·p interpolation between the k-points): 16 min on 4 vCPUs (Intel Xeon).", "Together these used 23 vCPU-hours."]}}